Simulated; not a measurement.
{"formula": "Eu2ScSbO6", "space_group": "Fm-3m", "property": "relaxed structure and formation energy", "method": {"name": "r²SCAN", "program": "dft", "known_error": "On oxides and halides in our tests, it missed measured formation enthalpies by 0.07 eV per atom and volumes by 1% on average. Its competing phases and elements may have used any of our builds. Put on one zero, their energies agreed within 0.13 meV per atom in nine of ten, but about one magnetic run in fifty ended in another state."}, "notes": ["A learned potential took the relaxation's first steps, and DFT finished it. No distortion of lower symmetry was looked for, except any that an order of spins or orbitals brings, so the crystal may be unstable against one.", "The values with spin–orbit coupling rest on a further run, with no atom moved and the spins started along c. All the others leave it out.", "The hull is built from a list of measured and predicted phases of these elements, in the same method. Most of those were relaxed by a learned potential and then loosely by DFT, which in a few left the potential's cell as it was.", "In our tests the cohesive energies of 22 transition metals missed by 0.4 eV per atom on average, and a compound carries its elements' errors in proportion.", "r²SCAN can make the volume of a compound of divalent Eu 5% too small.", "With spin–orbit coupling a gap in r²SCAN is usually too narrow, so it needn't be nearer the real one than the gap without.", "r²SCAN can choose the wrong magnetic order, or give one to a crystal that really has none."], "caution": "Some of these results are doubtful; see the notes after them.", "values": {"formation_energy_eV_per_atom": -2.891, "energy_above_hull_meV_per_atom": 84, "cohesive_energy_eV_per_atom": 5.69, "band_gap_eV": 0.92, "gap_is_direct": true, "least_direct_gap_eV": 0.92, "density_g_per_cm3": 7.19, "volume_Å3_per_atom": 13.09, "magnetic_order": "ferromagnetic", "kind_of_order_is_decided_in_this_method": true, "net_moment_μB_per_formula_unit": 14.0, "formation_energy_with_spin_orbit_eV_per_atom": -2.882, "band_gap_with_spin_orbit_eV": 0.63, "dimensions_of_bonding": 3, "is_polar": false, "nearest_neighbours_Å": {"Sb–O": 1.97, "Sc–O": 2.06, "Eu–O": 2.85}, "neighbours": {"Eu": "12 O at 2.85 Å [EuO₁₂ cuboctahedron]", "Sc": "6 O at 2.06 Å [ScO₆ octahedron]", "Sb": "6 O at 1.97 Å [SbO₆ octahedron]", "O": "1 Sb at 1.97 Å, 1 Sc at 2.06 Å (Sb–O–Sc 180°) and 4 Eu at 2.85 Å"}, "shortest_distances_of_other_pairs_Å": {"Eu–Sc": 3.49, "Eu–Sb": 3.49}, "lowest_mixture_of_other_formulas": [{"formula": "Eu5Sb3O14", "space_group": "R-3m", "share_of_atoms": 0.55, "formation_energy_eV_per_atom": -2.626, "structure_is_by_analogy": true}, {"formula": "Eu3Sc2O7", "space_group": "Cmc2_1", "share_of_atoms": 0.3, "formation_energy_eV_per_atom": -3.492, "structure_is_by_analogy": true}, {"formula": "Sc2O3", "space_group": "Ia-3", "share_of_atoms": 0.125, "formation_energy_eV_per_atom": -3.857, "structure_is_from": "the Materials Project"}, {"formula": "Sb", "share_of_atoms": 0.025}], "energy_above_that_mixture_meV_per_atom": 84}, "structure": {"cell": {"a": 8.06}, "sites": [["Eu", "8c", 0.25, 0.25, 0.25], ["Sc", "4a", 0, 0, 0], ["Sb", "4b", 0.5, 0.5, 0.5], ["O", "24e", 0.2561, 0, 0]], "relaxed_in": "r²SCAN", "before_relaxation": {"source": "a calculated one from the Open Quantum Materials Database", "space_group": "Fm-3m", "cell": {"a": 7.968}, "sites": [["Eu", "8c", 0.25, 0.25, 0.25], ["Sc", "4a", 0, 0, 0], ["Sb", "4b", 0.5, 0.5, 0.5], ["O", "24e", 0.2546, 0, 0]]}}, "notes_on_the_results": {"notes": ["Through its 12 O, Eu shares faces with 6 Eu, 4 Sc and 4 Sb, and corners with 12 Eu. Through its 6 O, Sc shares faces with 8 Eu, and corners with 6 Sb. Through its 6 O, Sb shares faces with 8 Eu, and corners with 6 Sc.", "The formation energy is relative to distorted bcc Eu (antiferromagnetic in r²SCAN), hcp Sc (ferromagnetic in r²SCAN, unlike the real metal; the moments lower that metal by about 40 meV per Sc atom), rhombohedral Sb and O₂ molecules.", "Another structure of this formula, one built by analogy with a form of Sr₂ScSbO₆, in space group P2_1/c, lies 28 meV per atom below the crystal. That structure has a formation energy of −2.918 eV per atom and 13.0 Å³ per atom, and is listed with 20 atoms in its primitive cell. On its own mesh of k-points, that structure's gap is 0.2 eV in r²SCAN (a full calculation may find another magnetic order, and a gap that differs by about 1 eV).", "Going by its formulas, the lowest mixture of competing phases holds more trivalent Eu than the crystal does. r²SCAN binds that ion too weakly, and so puts the crystal too low against that mixture.", "The band gap is direct, at Γ. Both edges of the gap belong to the majority spin. r²SCAN puts europium's filled 4f states too high, so the real gap may be much wider than r²SCAN's."]}, "run_times": {"relaxation_and_ground_state": ["The learned potential PET-OMat, first guess at the structure, which DFT may not use (10 atoms): 8 s on 4 vCPUs (AMD EPYC).", "r²SCAN single point, 10 runs (spin-polarised): from 8 s (10 atoms, 5×5×5 k-mesh, light settings) to 31 s (20 atoms, 108 k-points, light settings) on 4 vCPUs (Intel Xeon), summing to 3.4 min.", "r²SCAN single point, 2 runs (20 atoms, 256 k-points, spin-polarised): 25 to 26 s each on 16 vCPUs (Intel Xeon).", "r²SCAN relaxation (10 atoms, 5×5×5 k-mesh, spin-polarised, 4 steps): 14 s on 4 vCPUs (Intel Xeon).", "r²SCAN single point with band energies, 3 runs (10 atoms, spin-polarised): from 18 s (8×8×8 k-mesh, bands at 16 k-points) to 25 s (8×8×8 k-mesh, bands at 45 k-points) on 4 vCPUs (Intel Xeon), summing to 66 s.", "r²SCAN+SOC single point with band energies (10 atoms, 5×5×5 k-mesh, bands at 10 k-points): 33 s on 4 vCPUs (Intel Xeon).", "r²SCAN+SOC single point with band energies (10 atoms, 5×5×5 k-mesh, with a search for the band edges over many further k-points): 25 s on 16 vCPUs (Intel Xeon).", "Together these used 42 vCPU-minutes."]}}